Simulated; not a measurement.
{"formula": "ZnMoO4", "space_group": "P2/c", "property": "infrared spectrum", "method": {"name": "r²SCAN, from the harmonic vibrations at Γ and the Born charges", "program": "dft", "known_error": "In our tests of r²SCAN on 200 measured infrared and Raman lines of 41 crystals, half of the frequencies were within 1.6% and nine in ten within 7%, soft ones worst, but no intensity was compared with a measurement."}, "notes": ["By symmetry, the optical modes are 8Ag + 10Bg, seen in Raman spectra alone; and 7Au + 8Bu, seen in infrared spectra alone.", "The lines are at their harmonic, transverse frequencies. Stability away from Γ wasn't calculated. Only some are described one by one, mostly the strongest. Intensities are areas, averaged over directions and for a mole of the formula as it's written. A relative one has the largest as 100, and is null where symmetry forbids the line. Brackets give the direction of the field that is absorbed. Only the main shares of the kinetic energy are given. A line with no motion named may still stretch bonds.", "The remaining notes are on the crystal's structure and ground state.", "The gap in r²SCAN is typically 20 to 30% too narrow, by our tests."], "values": {"infrared_active_lines": 15, "strongest_line_cm-1": 556, "its_intensity_km_per_mol": 1929, "total_intensity_km_per_mol": 6584, "highest_polar_longitudinal_frequency_cm-1": 899, "lines": [{"frequency_cm-1": 91, "symmetry": "Bg", "relative_intensity": null, "raman_active": true, "kinetic_energy": "Mo 58%, Zn 30%"}, {"frequency_cm-1": 130, "symmetry": "Bu (⊥ b)", "relative_intensity": 11, "raman_active": false, "kinetic_energy": "O 48%, Zn 42%"}, {"frequency_cm-1": 186, "symmetry": "Bu (⊥ b)", "relative_intensity": 16, "raman_active": false, "kinetic_energy": "Zn 61%, O 32%"}, {"frequency_cm-1": 245, "symmetry": "Bu (⊥ b)", "relative_intensity": 29, "raman_active": false, "kinetic_energy": "O 64%, Mo 30%"}, {"frequency_cm-1": 266, "symmetry": "Bu (⊥ b)", "relative_intensity": 12, "raman_active": false, "kinetic_energy": "O 84%"}, {"frequency_cm-1": 501, "symmetry": "Au (∥ b)", "relative_intensity": 14, "raman_active": false, "kinetic_energy": "O 94%"}, {"frequency_cm-1": 556, "symmetry": "Bu (⊥ b)", "relative_intensity": 100, "raman_active": false, "kinetic_energy": "O 82%, Mo 18%", "motion": "stretches Mo–O"}, {"frequency_cm-1": 643, "symmetry": "Au (∥ b)", "relative_intensity": 43, "raman_active": false, "kinetic_energy": "O 90%", "motion": "stretches Mo–O"}, {"frequency_cm-1": 756, "symmetry": "Bu (⊥ b)", "relative_intensity": 75, "raman_active": false, "kinetic_energy": "O 78%, Mo 21%", "motion": "stretches Mo–O"}, {"frequency_cm-1": 878, "symmetry": "Ag", "relative_intensity": null, "raman_active": true, "kinetic_energy": "O 93%", "motion": "stretches Mo–O"}], "all_absorbing_lines_cm-1": [130, 158, 186, 245, 266, 294, 307, 352, 415, 441, 501, 556, 643, 756, 828], "their_relative_intensities": [11, 7, 16, 29, 12, 1, 3, 11, 3, 5, 14, 100, 43, 75, 11]}, "structure": {"cell": {"a": 4.677, "b": 5.742, "c": 4.869, "beta": 90.13}, "sites": [["Zn", "2e", 0, 0.1873, 0.25], ["Mo", "2f", 0.5, 0.6898, 0.25], ["O", "4g", 0.2444, 0.1232, 0.5942], ["O", "4g", 0.2825, 0.3946, 0.0598]], "relaxed_in": "r²SCAN", "starting_structure": "a calculated one from the Materials Project"}, "ground_state": {"method": "r²SCAN", "program": "dft", "energy_above_hull_meV_per_atom": 0, "magnetic_order": "none"}, "notes_on_the_results": {"notes": ["The Born charges, as means over directions and each element's atoms, are 2.90 for Zn, 6.08 for Mo and −2.25 for O."]}, "run_times": {"this_property": ["r²SCAN DFPT Γ-point phonons, permittivity and Born charges with their ground state (12 atoms, 108 k-points): 2.0 min on 16 vCPUs (AMD EPYC)."]}}